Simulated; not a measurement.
{"formula": "BaLaAgSeS2", "space_group": "Cmcm", "property": "Seebeck coefficient against doping and temperature", "of": {"carriers": "electrons"}, "method": {"name": "Boltzmann equation at a constant relaxation time, on HSE06's bands with spin–orbit coupling, as our own script fitted them to its levels and r²SCAN's", "program": "The DFT code and BoltzTraP2 26.3.1", "known_error": "In our only tests with gaps over 1 eV in r²SCAN, on three oxides and TiCoSb, whose gaps reach 2.2 eV, it fell short of all 14 measured coefficients, typically by a third. Our checks add no k-points between the lines that a note describes, so a value can occasionally be off by several times what they show, above all where many bands cross near an edge, as in a supercell."}, "notes": ["Each mass is that of one parabolic band with as many electrons and the same conductivity or Seebeck coefficient.", "The values without an axis are for grains of all orientations side by side.", "While one sign of carrier conducts, the coefficient depends on how the relaxation time changes with energy, and not on its length. The second set of values has scattering in proportion to the density of states, which in doped crystals missed measurements by more, nearly always falling short, and sometimes had the wrong sign.", "The highest power factor is sought among the dopings of 10¹⁷ to 10²¹ per cm³ that give the coefficient the carriers' own sign, and leave the Fermi level within 0.5 eV of the gap.", "Doping only moves the Fermi level in the static crystal's bands, which is crude at 10²¹ per cm³. Phonon drag and polarons are left out, and whether the crystal can be so doped or so heated isn't calculated.", "The remaining notes are on the crystal's structure and ground state.", "r²SCAN+rVV10 puts Cu's and Ag's filled d levels too high, so such a compound's gap is typically 0.6 to 1.1 eV too narrow, and can close."], "structure": {"cell": {"a": 4.264, "b": 13.93, "c": 11.003}, "sites": [["Ag", "4c", 0, 0.4732, 0.25], ["Ba", "4c", 0, 0.759, 0.25], ["La", "4a", 0, 0, 0], ["Se", "4c", 0, 0.0873, 0.25], ["S", "8f", 0, 0.3659, 0.0652]], "relaxed_in": "r²SCAN+rVV10", "starting_structure": "a calculated one from the Open Quantum Materials Database"}, "values": {"net_doping_per_cm3": [1e+18, 1e+19, 1e+20, 1e+21], "seebeck_coefficient_microvolt_per_K": {"300 K": [-475, -279, -108, -27], "600 K": [-563, -365, -178, -53], "900 K": [-616, -418, -226, -76]}, "seebeck_coefficient_with_scattering_by_density_of_states_microvolt_per_K": {"300 K": [-434, -240, -77, -10], "600 K": [-517, -320, -136, -27], "900 K": [-566, -368, -178, -44]}, "seebeck_coefficient_by_axis_microvolt_per_K": {"a": {"300 K": [-475, -280, -108, -30], "600 K": [-564, -367, -180, -59], "900 K": [-620, -422, -231, -84]}, "b": {"300 K": [-480, -284, -111, -16], "600 K": [-566, -368, -180, -34], "900 K": [-613, -415, -221, -52]}, "c": {"300 K": [-470, -274, -103, null], "600 K": [-556, -358, -172, null], "900 K": [-609, -411, -220, null]}}, "conductivity_over_relaxation_time_1e18_per_ohm_m_s": {"300 K": [0.036, 0.36, 3.6, 32], "600 K": [0.036, 0.36, 3.5, 31], "900 K": [0.035, 0.35, 3.4, 30]}, "conductivity_over_relaxation_time_by_axis_1e18_per_ohm_m_s": {"a": {"300 K": [0.061, 0.61, 6.1, 56], "600 K": [0.06, 0.6, 6.0, 56], "900 K": [0.059, 0.59, 5.9, 56]}, "b": {"300 K": [0.022, 0.23, 2.3, 19], "600 K": [0.023, 0.23, 2.3, 18], "900 K": [0.022, 0.22, 2.2, 17]}, "c": {"300 K": [0.026, 0.26, 2.5, null], "600 K": [0.024, 0.24, 2.3, null], "900 K": [0.023, 0.23, 2.2, null]}}, "fermi_level_above_the_conduction_band_bottom_eV": {"300 K": [-0.08, -0.01, 0.08, 0.39], "600 K": [-0.21, -0.09, 0.06, 0.38], "900 K": [-0.36, -0.18, 0.02, 0.37]}, "conductivity_mass_in_electron_masses": {"300 K": [0.78, 0.77, 0.78, 0.89], "600 K": [0.79, 0.79, 0.8, 0.91], "900 K": [0.81, 0.81, 0.82, 0.93]}, "seebeck_mass_in_electron_masses": {"300 K": [0.87, 0.86, 0.85, 0.91], "600 K": [0.86, 0.86, 0.85, 0.89], "900 K": [0.86, 0.86, 0.86, 0.87]}, "highest_power_factor_over_relaxation_time_1e10_W_per_m_K2_s": {"300 K": 4.3, "600 K": 12, "900 K": 21}, "doping_at_that_power_factor_per_cm3": {"300 K": 6e+19, "600 K": 2e+20, "900 K": 3e+20}, "seebeck_coefficient_at_that_power_factor_microvolt_per_K": {"300 K": -140, "600 K": -133, "900 K": -137}, "gap_of_these_bands_eV": 2.48}, "ground_state": {"method": "r²SCAN+rVV10", "program": "dft", "energy_above_hull_meV_per_atom": 22, "magnetic_order": "none"}, "notes_on_the_results": {"notes": ["The bands are r²SCAN's, corrected by a fit to HSE06's own levels at 36 k-points. Near the edges the fit misses a point that is left out of it by about 3 meV, on average.", "The bands have a gap of 2.48 eV, against a gap of 2.05 eV in r²SCAN with spin–orbit coupling. HSE06 places f bands only roughly, so these results would be unreliable if the narrow f bands of La lay near a band edge, which this calculation doesn't tell.", "Within 0.3 eV of their bottom, the conduction bands have minima at the zone-boundary point k = (0, 1, 0) (one valley). Here k is in the reciprocal axes of the conventional cell. Valleys with a barrier of under 15 meV between them count as one. Where two bands cross, the interpolation can make the crossing look like a valley.", "The sums count the calculated bands' states within 1.2 eV of the band edges, with BoltzTraP2's limit on the Fermi function's argument (fd._FD_XMAX) set to 60. For the second set, our script finds the mean squared velocity at each energy in bins of 0.005 meV, on up to eight randomly shifted k-meshes.", "BoltzTraP2 interpolated the bands from 309 k-points that symmetry leaves distinct, and misses further points near the edges by about 1 meV. The crystal's lattice planes lie up to 11.0 Å apart, so each k-point near a band edge was put on a line of 12 across the zone, at right angles to those planes. As a check, the sums were repeated with lines of half as many, and with a Fourier series that is smoother from one line to the next, each time with other random shifts. That changes the given tables of Seebeck coefficients and conductivities by 3% or less, with a coefficient's size taken as at least 86 μV/K and at most 500. Any that it changes by over 5%, or doesn't give, is null, as is an axis's coefficient wherever its conductivity is. So is any mass or power factor that rests on one, or itself changes by over 10%, or whose best doping isn't settled."]}, "run_times": {"this_property": ["r²SCAN single point, 2 runs (12 atoms): 13 s (40 k-points) and 13 s (144 k-points) on 4 vCPUs (AMD EPYC).", "r²SCAN single point with band energies, 2 runs (12 atoms, 40 k-points): 13 s (bands at 8 k-points) and 21 s (bands at 52 k-points) on 4 vCPUs (AMD EPYC).", "r²SCAN+SOC single point with band energies, 4 runs (12 atoms, 40 k-points): from 10 s (bands at 6 k-points) to 59 s (bands at 90 k-points) on 16 vCPUs, summing to 2.3 min.", "Gaussian-process model of a hybrid's correction to the bands, 3 runs: 1 to 2 s each on 4 vCPUs (AMD EPYC), summing to 5 s.", "HSE06+SOC single point with band energies, 2 runs (12 atoms, 12 k-points, light settings): 2.6 min (bands at 18 k-points) and 3.8 min (bands at 12 k-points) on 16 vCPUs (Intel Xeon).", "r²SCAN+SOC single point with band energies, 2 runs (12 atoms, 40 k-points, bands at 92 k-points): 61 to 84 s each on 16 vCPUs (Intel Xeon).", "BoltzTraP2, band interpolation and Boltzmann transport, 3 runs (12 atoms, 11 bands): from 16 s to 21 s (both of those: 309 irreducible k-points) on 4 vCPUs (AMD EPYC), summing to 54 s.", "BoltzTraP2, band interpolation and search for valleys (12 atoms, 11 bands, 131 irreducible k-points): 3 s on 4 vCPUs (AMD EPYC).", "Together these used 3.1 vCPU-hours."]}}